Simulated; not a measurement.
{"what": "The passage of one S atom through monolayer h-BN with a Stone–Wales defect.", "series": ["Non-metal atoms through monolayer h-BN with a Stone–Wales defect (the atom changes)", "S atoms through openings in monolayer h-BN (the opening changes)", "S atoms through sheets with a Stone–Wales defect (the sheet changes)"], "method": "Plane-wave PAW DFT in VASP 6.6.1, with Gaussian smearing of 0.01 eV, and a correction of the energy for the cell's dipole. Structures, and every value that names no other method, are from r²SCAN+rVV10 on Γ alone, at its own lattice constant. Structures, paths and vibrations are on quicker settings (450 eV, coarser grids and softer datasets), and the values under energies are single points at 500 eV. At each minimum and top the next lower total moment was tried too. So was the next higher, if the free guest and the empty sheet have that much, if moments were opposed, or if the gap for turning a spin was under 1.2 eV. Where a low-lying state had two or more unpaired electrons on separate atoms, one start with those opposed was tried as well. The values of HSE06+D3(BJ), rev-vdW-DF2, RPBE+D3(0) are single points at those structures, from r²SCAN+rVV10's lowest spin state and any of another total within 0.4 eV, and not their own minima or saddles. D3 is added by the library dftd3, with no three-body term. The periodic cell is neutral, with one guest, and the sheet free-standing, with no substrate or field. Spin is collinear, with no spin–orbit coupling. Energies are static, with no zero-point or thermal terms, except where they say so.", "search": "The learned potential PET-MAD-S 1.6 proposed the structures: it dropped the atom on up to ten spots of each face (or of one, where they're alike) and put it at 16 random places in the sheet, all within 2.5 Å of the defect's middle, and relaxed 11 ways through, of which 1 had its minima relaxed in DFT. The minima and tops given here were then relaxed in r²SCAN+rVV10, with every atom free and the cell fixed, by our own optimiser. A hop's images were roughly relaxed across it, each with a spring to its proposed place, and its saddle was then converged with no spring. A saddle's order was tested only in the guest's own vibrations. The atom was also dropped into the widest channel in r²SCAN+rVV10 itself, and straight over the potential's best landing if that lay within the sheet and no other drop had reached it. The path is the lowest over all those hops, which may be joined through copies by symmetry. Hops that looked far lower than the highest weren't climbed. No path was tried on which the atom stays behind in place of one of the sheet's, or carries one away, so a lower route may exist.", "lab_check": "This kind missed its only measured barrier: r²SCAN+rVV10 gives 4.2 eV for H through flat graphene, four times the 1.0 eV that one lab infers for it (Sun et al., arXiv:1912.09220), perhaps of another process. H's binding to graphene is within 3% of a value inferred from its lifetime on graphite, and Si's bond in graphene's vacancy within 4% of its imaged length. Six of seven observed sites or moments are right. The exception is H on h-BN, which is seen on B in a thin film, and here rests unbonded. Nothing is checked for the chalcogenides, or for a barrier at a defect.", "known_errors": "The search can miss a lower path or minimum. Two random cases that were searched again, harder and from another seed, gave the same within 1 meV, which is too few to say how often. The cell's size is still untested for atoms. The other functionals are at the main one's lattice constant, so part of their spread is strain. In graphene and h-BN, RPBE gains about 0.8 eV for each Å by which the sheet's bonds lengthen in all, which can be most of a low barrier, and rev-vdW-DF2 a third of that. ", "definitions": "A minimum counts if the guest has pulled none of the sheet's atoms from its place and lies within 3.3 Å of the defect's axis, or else only where no other was found. A landing is the lowest such one that an atom dropped from that side relaxed into, which can lie within the sheet, or any lower one on the paths at over 0.5 Å from the middle on that side, if the way from there has the same top. A barrier is the path's top over that landing, so it leaves out the energy to get away again afterwards. The binding energy is the free atom's and the empty sheet's, less that of the deepest minimum that counts, which needn't lie on the path. A height is over the sheet's middle plane, as that lies about the atom. ", "empty_sheet": {"cell": "B36N36", "lattice_constant_A": 2.498, "faces_are_alike": false, "widest_straight_channel_radius_to_the_nuclei_A": 1.51, "buckling_A": 1.7, "cell_moment_muB": 0, "gap_between_the_cells_levels_at_Γ_eV": {"r²SCAN+rVV10": 3.95, "HSE06+D3(BJ)": 4.72}, "about": "It was relaxed from the lowest form that an earlier search, in our DFT code, had found from starts near the plain cut. One whose atoms have hopped to other sites could be lower.", "largest_move_as_the_opening_relaxed_A": 0.92}, "free_atom_moment_muB": {"r²SCAN+rVV10": 2.0, "HSE06+D3(BJ)": 2.0, "rev-vdW-DF2": 2.0, "RPBE+D3(0)": 2.0}, "outcome": "In the atom's deepest minimum the rotated bond has turned back, so the defect is gone, which gains the sheet alone 7.1 eV in r²SCAN+rVV10. So no binding energy is given. In r²SCAN+rVV10 the top lies 2.1 eV under the free atom, so the barrier and any rate are only those of moving between two bound sites, and not of getting free.", "energies": {"barrier_from_above_eV": {"r²SCAN+rVV10": 1.71, "HSE06+D3(BJ)": 1.51, "rev-vdW-DF2": 2.03, "RPBE+D3(0)": 2.3}, "barrier_from_below_eV": {"r²SCAN+rVV10": 1.71, "HSE06+D3(BJ)": 1.51, "rev-vdW-DF2": 2.03, "RPBE+D3(0)": 2.3}, "top_over_the_free_atom_eV": {"r²SCAN+rVV10": -2.14, "HSE06+D3(BJ)": -2.31, "rev-vdW-DF2": -1.82, "RPBE+D3(0)": -1.37}, "top_over_an_adatom_on_the_perfect_sheet_eV": {"r²SCAN+rVV10": -1.39, "HSE06+D3(BJ)": -1.53, "rev-vdW-DF2": -0.84, "RPBE+D3(0)": -0.65}}, "agreement": {"barrier_from_above": "The 4 functionals span 0.79 eV (46% of r²SCAN+rVV10's value), and agree on the sign.", "top_over_the_free_atom": "The 4 functionals span 0.94 eV (44% of r²SCAN+rVV10's value), and agree on the sign."}, "the_guest's_vibrations_per_cm": {"about": "Harmonic, and negative where imaginary. The sheet is held still, so the top's lowest, which is taken as the one along the path, can be real. Those under about 100, or 200 for H, are within the noise.", "at_the_landing_from_above": [205, 351, 450], "at_the_top": [-171, 638, 659]}, "what_zero_point_energy_would_add_to_the_barrier_eV": 0.02, "rates": {"about": "Passages a second of an atom at the upper landing, by harmonic transition-state theory with no tunnelling: the prefactor times exp(−barrier/kT). The prefactor has only the guest's own vibrations and zero-point energy, with the sheet held still and soft or imaginary modes taken as at least 50 cm⁻¹, so it's rough, by a factor of ten or more. It leaves out getting away on the far side, and the atom's leaving, pairing or etching the sheet by easier ways.", "at_25_C": {"log10_of_the_prefactor_per_s": 12.2, "log10_of_the_rate_per_s": {"r²SCAN+rVV10": -16.7, "HSE06+D3(BJ)": -13.3, "rev-vdW-DF2": -22.1, "RPBE+D3(0)": -26.7}, "spread_in_decades": 13.4}, "at_400_C": {"log10_of_the_prefactor_per_s": 12.3, "log10_of_the_rate_per_s": {"r²SCAN+rVV10": -0.5, "HSE06+D3(BJ)": 1.0, "rev-vdW-DF2": -2.9, "RPBE+D3(0)": -4.9}, "spread_in_decades": 5.9}}, "landing_from_above": {"height_A": 1.97, "nearest_neighbours_A": {"B": [1.83, 1.85]}, "moment_in_the_guest's_paw_sphere_muB": 0.0, "guest_bader_charge_e": -1.22, "largest_move_of_a_sheet_atom_A": 1.74, "sheet_bonds_opened": ["B–B from 1.69 to 2.26 Å"], "cell_moment_muB": 0, "gap_between_the_cells_levels_at_Γ_eV": {"r²SCAN+rVV10": 3.5, "HSE06+D3(BJ)": 4.27}}, "landing_from_below": {"height_A": -1.97, "nearest_neighbours_A": {"B": [1.83, 1.85]}, "moment_in_the_guest's_paw_sphere_muB": 0.0, "guest_bader_charge_e": -1.22, "largest_move_of_a_sheet_atom_A": 0.82, "sheet_bonds_opened": ["B–B from 1.69 to 2.26 Å"], "cell_moment_muB": 0, "gap_between_the_cells_levels_at_Γ_eV": {"r²SCAN+rVV10": 3.51, "HSE06+D3(BJ)": 4.27}}, "deepest_minimum": {"height_A": -1.98, "nearest_neighbours_A": {"N": [1.88]}, "moment_in_the_guest's_paw_sphere_muB": 0.0, "guest_bader_charge_e": -0.25, "largest_move_of_a_sheet_atom_A": 1.06, "sheet_bonds_opened": ["B–B from 1.69 to 2.47 Å", "N–N from 1.45 to 2.52 Å"], "sheet_bonds_made": ["B–N from 2.47 to 1.49 Å", "B–N from 2.65 to 1.44 Å"], "cell_moment_muB": 0, "gap_between_the_cells_levels_at_Γ_eV": {"r²SCAN+rVV10": 3.48, "HSE06+D3(BJ)": 4.45}}, "top_of_the_path": {"height_A": -0.06, "nearest_neighbours_A": {"B": [1.72, 1.73, 1.79]}, "moment_in_the_guest's_paw_sphere_muB": 0.0, "guest_bader_charge_e": -1.44, "largest_move_of_a_sheet_atom_A": 1.92, "sheet_bonds_opened": ["B–B from 1.69 to 3.05 Å", "B–N from 1.49 to 3.49 Å"], "sheet_bonds_made": ["B–N from 2.47 to 1.56 Å", "B–N from 2.71 to 1.56 Å"], "cell_moment_muB": 0, "gap_between_the_cells_levels_at_Γ_eV": {"r²SCAN+rVV10": 4.11, "HSE06+D3(BJ)": 4.9}, "energy_of_deforming_the_sheet_alone_eV": 4.81}, "path": {"about": "From above to below, in r²SCAN+rVV10 on the quicker settings. Energies count from the landing from above, and the images' include the smearing's entropy. Images are only roughly relaxed, on springs, and can lie a few per cent over a saddle. Of two humps in a hop that mirror each other only one was climbed.", "steps": [{"minimum_eV": 0.0, "height_A": 1.97, "nearest_neighbours_A": {"B": [1.83, 1.85]}}, {"hop": "not climbed, as it looked far lower than the highest"}, {"minimum_eV": 0.38, "height_A": 1.82, "nearest_neighbours_A": {"B": [1.85, 1.93]}}, {"hop": "it gave no reliable top, but its images lie well under the highest hop's", "highest_image_eV": 0.82}, {"minimum_eV": 0.22, "height_A": 1.11, "nearest_neighbours_A": {"B": [1.86, 1.86, 1.92]}}, {"hop": "climbed", "top_eV": 1.77, "images_height_A": [1.11, 0.9, 0.34, -0.06, -0.75, -1.12], "images_eV": [0.22, 0.46, 1.42, 1.77, 0.7, 0.21], "images_cell_moment_muB": [0.0, 0.0, 0.0, 0.0, 0.0, 0.0]}, {"minimum_eV": 0.21, "height_A": -1.12, "nearest_neighbours_A": {"B": [1.85, 1.85, 1.91]}}, {"hop": "it gave no reliable top, but its images lie well under the highest hop's", "highest_image_eV": 0.82}, {"minimum_eV": 0.38, "height_A": -1.82, "nearest_neighbours_A": {"B": [1.85, 1.93]}}, {"hop": "not climbed, as it looked far lower than the highest"}, {"minimum_eV": 0.0, "height_A": -1.97, "nearest_neighbours_A": {"B": [1.83, 1.85]}}], "crosses_this_far_from_the_axis_A": 0.7, "higher_paths_tops_eV": [2.64]}, "structures": {"about": "Cartesian positions in Å, from r²SCAN+rVV10, of the guest and then of 24 of the sheet's atoms about its way.", "cell": [[14.99, 0.0, 0.0], [-7.495, 12.982, 0.0], [0.0, 0.0, 14.0]], "empty": ["B -0.38 -0.44 -0.42", "N 0.29 0.62 0.12", "B -1.72 2.44 0.19", "N -0.36 1.89 0.39", "B 1.82 -3.98 -0.36", "B 0.43 -1.91 -0.62", "N 1.75 -2.51 -0.37", "B 1.76 0.65 0.35", "N 2.94 -0.26 0.14", "B 0.74 2.72 0.74", "N 1.97 1.98 0.81", "N 0.67 4.13 0.79", "B 2.96 -1.72 -0.10", "N 4.25 -2.46 -0.06", "B 4.28 0.40 0.23", "B 3.22 2.63 0.69", "N 4.40 1.84 0.44", "N -3.21 -2.63 -0.65", "B -3.01 0.27 -0.34", "N -1.82 -0.55 -0.61", "N -2.97 1.72 -0.07", "B -0.67 -4.13 -0.66", "B -1.95 -1.98 -0.77", "N -0.71 -2.73 -0.89"], "landing_from_above": ["S 0.51 -0.94 2.50", "B -0.54 -0.16 1.18", "N 0.25 0.62 0.31", "B -1.75 2.44 -0.02", "N -0.40 1.84 -0.19", "B 1.87 -4.01 0.25", "B 0.58 -2.13 1.10", "N 1.84 -2.59 0.56", "B 1.74 0.62 0.04", "N 2.94 -0.28 0.18", "B 0.71 2.65 -0.54", "N 1.94 1.92 -0.52", "N 0.65 4.06 -0.68", "B 3.01 -1.76 0.34", "N 4.29 -2.48 0.17", "B 4.27 0.39 0.00", "B 3.19 2.59 -0.50", "N 4.38 1.82 -0.24", "N -3.16 -2.58 0.30", "B -3.08 0.30 0.51", "N -1.93 -0.50 0.91", "N -3.01 1.74 0.25", "B -0.64 -4.04 0.22", "B -1.93 -1.93 0.66", "N -0.68 -2.67 0.64"], "landing_from_below": ["S 0.51 -0.95 -2.50", "B -0.54 -0.17 -1.18", "N 0.25 0.62 -0.32", "B -1.75 2.44 0.02", "N -0.40 1.84 0.18", "B 1.87 -4.01 -0.25", "B 0.58 -2.13 -1.10", "N 1.84 -2.59 -0.56", "B 1.74 0.62 -0.05", "N 2.94 -0.28 -0.18", "B 0.71 2.65 0.54", "N 1.94 1.92 0.52", "N 0.65 4.06 0.69", "B 3.01 -1.76 -0.34", "N 4.29 -2.48 -0.16", "B 4.27 0.39 -0.01", "B 3.19 2.59 0.50", "N 4.38 1.82 0.24", "N -3.16 -2.58 -0.30", "B -3.08 0.30 -0.51", "N -1.93 -0.50 -0.91", "N -3.01 1.74 -0.26", "B -0.64 -4.04 -0.22", "B -1.93 -1.93 -0.66", "N -0.68 -2.67 -0.64"], "deepest_minimum": ["S -0.62 1.80 -2.18", "B -0.62 0.31 -0.20", "N 0.63 -0.37 -0.07", "B -1.92 2.55 -0.20", "N -0.62 1.80 -0.31", "B 1.87 -3.97 0.03", "B 0.63 -1.81 -0.02", "N 1.87 -2.53 0.02", "B 1.88 0.36 -0.06", "N 3.12 -0.36 0.00", "B 0.67 2.55 -0.19", "N 1.88 1.80 -0.07", "N 0.63 3.97 -0.07", "B 3.12 -1.80 0.02", "N 4.37 -2.52 0.05", "B 4.37 0.36 0.02", "B 3.13 2.53 -0.02", "N 4.37 1.80 0.02", "N -3.12 -2.53 0.02", "B -3.13 0.36 -0.06", "N -1.88 -0.37 -0.08", "N -3.13 1.80 -0.07", "B -0.62 -3.97 0.01", "B -1.88 -1.81 -0.02", "N -0.62 -2.53 -0.02"], "top_of_the_path": ["S 0.60 -0.36 0.03", "B -0.86 0.58 0.46", "N -0.73 1.85 1.19", "B -1.84 2.51 0.34", "N -0.67 1.84 -0.44", "B 1.92 -4.06 0.11", "B 0.65 -2.07 0.26", "N 1.93 -2.62 0.07", "B 2.09 0.45 -0.33", "N 3.21 -0.40 -0.35", "B 0.64 2.53 -0.35", "N 1.93 1.84 -0.47", "N 0.64 3.96 -0.25", "B 3.16 -1.85 -0.15", "N 4.40 -2.56 -0.16", "B 4.46 0.34 -0.39", "B 3.19 2.55 -0.43", "N 4.42 1.78 -0.42", "N -3.12 -2.57 0.30", "B -3.18 0.34 0.32", "N -1.95 -0.39 0.45", "N -3.14 1.77 0.27", "B -0.63 -4.06 0.31", "B -1.89 -1.83 0.41", "N -0.64 -2.63 0.44"]}, "run_times": ["r²SCAN+rVV10 relaxations of the perfect sheet's unit in VASP, at eight lattice constants (2 atoms): 412 s on 8 vCPUs (AMD EPYC).", "r²SCAN+rVV10 relaxation in VASP, with any trials of other spin states, 13 runs (72 to 73 atoms): 257 to 10,666 s each on 16 vCPUs (AMD EPYC, Intel Xeon).", "a search for resting places and paths, by the learned potential PET-MAD-S 1.6 (73 atoms): 1,512 s on 8 vCPUs (AMD EPYC).", "r²SCAN+rVV10 relaxation of one image across its path, in VASP, 12 runs (73 atoms): 454 to 1,151 s each on 16 vCPUs (AMD EPYC, Intel Xeon).", "r²SCAN+rVV10 search for a saddle in VASP, with the guest's vibrations and any trials of other spin states there, 2 runs (73 atoms): 1,272 to 1,578 s each on 16 vCPUs (AMD EPYC, Intel Xeon).", "r²SCAN+rVV10 search for a saddle in VASP, which didn't settle (73 atoms): 4,881 s on 16 vCPUs (AMD EPYC).", "single points in VASP, with any trials of other spin states, by r²SCAN+rVV10, rev-vdW-DF2, RPBE+D3(0), 5 runs (72 to 73 atoms): 386 to 1,247 s each on 16 vCPUs (AMD EPYC, Intel Xeon).", "single points in VASP, with any trials of other spin states, by r²SCAN+rVV10, HSE06+D3(BJ), 5 runs (72 to 73 atoms): 375 to 918 s each on 32 vCPUs (AMD EPYC, Intel Xeon).", "single points in VASP, with any trials of other spin states, by r²SCAN+rVV10 (72 atoms): 295 s on 16 vCPUs (AMD EPYC).", "the guest's vibrations by finite differences, in r²SCAN+rVV10, in VASP (73 atoms): 556 s on 16 vCPUs (AMD EPYC).", "single points in VASP, with any trials of other spin states, by r²SCAN+rVV10, rev-vdW-DF2, RPBE+D3(0) (1 atoms): 563 s on 8 vCPUs (AMD EPYC).", "single points in VASP, with any trials of other spin states, by r²SCAN+rVV10, HSE06+D3(BJ) (1 atoms): 256 s on 8 vCPUs (AMD EPYC).", "single points in VASP, with any trials of other spin states, by r²SCAN+rVV10 (1 atoms): 139 s on 8 vCPUs (AMD EPYC)."]}